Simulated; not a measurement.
{"formula": "ErCl3", "space_group": "C2/m", "property": "relaxed structure and ground state", "method": {"name": "optB86b-vdW", "program": "VASP 6.6.1", "in_general": "The crystal is relaxed with density functional theory in VASP, a plane-wave PAW code, using optB86b-vdW, a nonlocal van der Waals functional, with spin. DFT starts from a learned potential's guess (PET-MAD or PET-OMat) where that lies near the starting structure, and from the starting structure too where the guess goes far. A few collinear magnetic orders are tried wherever a moment survives, and the relaxation keeps the starting symmetry unless such an order lowers it. All this is at 0 K, for perfectly ordered crystals, without zero-point energy, spin–orbit coupling or a Hubbard U. VASP gives the energies, forces and stresses, and our own optimiser moves the atoms and the cell, with the stress corrected for the finite cutoff.", "caveats": ["Holding 4f in the core can leave false steps in formation energy against La and Lu, which keep it in the valence. We haven't measured them in optB86b-vdW. A frozen 4f shell overstates the lanthanides' contraction. In our r²SCAN tests against measured cells, insulators' volumes were typically 2% too large with Pr or Nd and 1 to 2% too small with Dy to Tm, against 0.5% too large with Y, La or Lu.", "Our PAW files hold the 4f electrons of Er in the core, as those of a trivalent ion, so its 4f moments and levels are left out unless a method treats that shell by name."]}, "notes": ["Er is calculated as trivalent, with its 4f electrons held in the core, so their moment and levels are left out.", "Holding 4f in the core can leave false steps in formation energy against La and Lu, which keep it in the valence. We haven't measured them in optB86b-vdW. A frozen 4f shell overstates the lanthanides' contraction. In our r²SCAN tests against measured cells, insulators' volumes were typically 2% too large with Pr or Nd and 1 to 2% too small with Dy to Tm, against 0.5% too large with Y, La or Lu."], "structure": {"cell": {"a": 6.74, "b": 11.637, "c": 6.339, "beta": 110.75}, "sites": [["Er", "4g", 0, 0.1663, 0], ["Cl", "4i", 0.2231, 0, 0.2514], ["Cl", "8j", 0.2419, 0.1768, 0.7561]], "relaxed_in": "optB86b-vdW", "starting_structure": "a measured one from the Crystallography Open Database", "before_relaxation": {"space_group": "C2/m", "cell": {"a": 6.804, "b": 11.746, "c": 6.319, "beta": 110.85}, "sites": [["Er", "4g", 0, 0.1662, 0], ["Cl", "4i", 0.2199, 0, 0.2475], ["Cl", "8j", 0.2411, 0.1776, 0.7537]]}}, "values": {"volume_Å3_per_atom": 29.06, "density_g_per_cm3": 3.91, "formation_energy_eV_per_atom": -2.495, "band_gap_eV": 4.64, "least_direct_gap_eV": 4.71, "magnetic_order_without_4f_moments": "none"}, "measured": ["Measured at an unlisted temperature: a = 6.804 Å, b = 11.746 Å, c = 6.319 Å and β = 110.85° (European Physical Journal B, 2000; COD 6000034). The relaxed volume is 1.5% smaller. In the measured cell, the relaxed fractional coordinates put every atom within 0.03 Å of its measured place."], "notes_on_the_results": {"notes": ["Relaxed ErCl₃: space group C2/m, 8 atoms in the primitive cell, 29.06 Å³ per atom, 3.91 g/cm³", "Neighbours: Er has 6 Cl at 2.62 Å [ErCl₆ octahedron, angles 84 to 93°]. Cl1 has 2 Er at 2.62 Å (95° apart). Cl2 has 2 Er at 2.62 Å (96° apart). The shortest Er–Er distance is 3.87 Å.", "The strongest bonds, judged by their lengths, form layers, and the shortest contact between those is Cl–Cl at 3.70 Å.", "DFT ends in this structure both from the starting structure and from a learned potential's guess.", "Formation energy: −2.495 eV per atom, from hcp Er (space group P6_3/mmc) and Cl₂ molecules.", "Magnetism: no moments survive from a start with parallel spins. Er's 4f moment is left out, since its 4f electrons are held in the core.", "Band gap (optB86b-vdW): 4.64 eV, indirect, from Γ to the zone-boundary point k = (0, 1, 0). The least direct gap is 4.71 eV, at the zone-boundary point k = (0, 1, 0). Here k is in the reciprocal axes of the conventional cell."]}, "run_times": {"this_calculation": ["VASP, optB86b-vdW single point, 2 runs (8 atoms, 3×3×3 k-mesh, spin-polarised, light settings): 42 to 52 s each on 16 vCPUs (Intel Xeon).", "The learned potential PET-OMat, finite-difference Hessian to precondition DFT's relaxation, 4 runs (8 atoms): 7 to 12 s each on 4 vCPUs (AMD EPYC), summing to 37 s.", "VASP, optB86b-vdW relaxation, 4 runs (8 atoms): from 81 s (20 k-points, 3 steps) to 4.8 min (96 k-points, 3 steps) on 16 vCPUs, summing to 12 min.", "VASP, optB86b-vdW single point with band energies (8 atoms, 36 k-points, bands at 108 k-points): 2.5 min on 16 vCPUs (Intel Xeon).", "Together these used 4.4 vCPU-hours."]}}